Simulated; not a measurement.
{"formula": "Rb2NaRhCl6", "space_group": "P-3m1", "property": "effective masses", "method": {"name": "r²SCAN+rVV10 without spin–orbit coupling or phonons, as the bare bands' conductivity masses, averaged over each edge's carriers at 300 K", "program": "The DFT code and BoltzTraP2 26.3.1"}, "notes": ["A carrier's mass is the harmonic mean over directions.", "The distance to the next band is the least at one k-point, among the states within 0.1 eV of the edge.", "The remaining notes are on the crystal's structure and ground state.", "In our tests on compounds of Rh, Ir, Pd, Pt or Au with oxygen or a halogen, the gap in r²SCAN+rVV10 was typically 30 to 50% narrower than HSE06's, which may itself be too wide."], "caution": "Some of these results are doubtful; see the notes after them.", "values": {"electron_mass_mₑ": 1.6, "electron_masses_by_direction_mₑ": {"in the ab plane": 1.1, "along c": 16}, "electron_density_of_states_mass_mₑ": 4.6, "effective_density_of_conduction_states_at_300_K_per_cm3": 2.4e+20, "conduction_bottom_at": "L", "distance_to_the_next_conduction_band_eV": 0.31, "hole_mass_mₑ": 5.5, "hole_masses_by_direction_mₑ": {"in the ab plane": 4.9, "along c": 7.0}, "hole_density_of_states_mass_mₑ": 8.6, "effective_density_of_valence_states_at_300_K_per_cm3": 6.3e+20, "valence_top_at": "M", "distance_to_the_next_valence_band_eV": 0.0}, "structure": {"cell": {"a": 6.935, "c": 6.428}, "sites": [["Rb", "2d", "1/3", "2/3", 0.2949], ["Na", "1a", 0, 0, 0], ["Rh", "1b", 0, 0, 0.5], ["Cl", "6i", 0.1612, 0.8388, 0.7109]], "relaxed_in": "r²SCAN+rVV10", "starting_structure": "a calculated one, made by putting other elements into a structure from the Materials Project or the Crystallography Open Database and relaxing it with the learned potential PET-OMat"}, "ground_state": {"method": "r²SCAN+rVV10", "program": "dft", "energy_above_hull_meV_per_atom": 5, "magnetic_order": "none"}, "notes_on_the_results": {"on_the_method": {"known_error": "We have no test on bands as narrow as its holes', whose masses depend strongly on the functional, and whose real carriers often hop as small polarons."}}, "run_times": {"this_property": ["r²SCAN+rVV10 single point with band energies, 2 runs (10 atoms, 48 k-points): 8 s (bands at 23 k-points) and 12 s (bands at 27 k-points) on 4 vCPUs (AMD EPYC).", "r²SCAN+rVV10 single point with band energies, 4 runs (10 atoms, 48 k-points): from 9 s (bands at 166 k-points) to 12 s (bands at 320 k-points) on 16 vCPUs (AMD EPYC), summing to 42 s.", "BoltzTraP2, band interpolation and Boltzmann transport (10 atoms, 5 bands, 446 irreducible k-points): 10 s on 4 vCPUs (Intel Xeon).", "Together these used 13 vCPU-minutes."]}}